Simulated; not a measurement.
{"formula": "K4U3Si4O17", "space_group": "C2/m", "property": "relaxed structure and formation energy", "method": {"name": "r²SCAN+U (U = 1 eV on uranium)", "program": "dft", "known_error": "On oxides and halides of Ce and uranium in our tests, it missed measured formation enthalpies by 0.04 eV per atom on average."}, "notes": ["The values with spin–orbit coupling rest on a further run, with no atom moved and the spins started along c. All the others leave it out.", "The hull is built from a list of measured and predicted phases of these elements, in the same method. Most of those were relaxed by a learned potential and then loosely by DFT, which in a few left the potential's cell as it was.", "The energies of the metals with a U, and of O₂, F₂ and Cl₂, each have a shift that is fitted to measured formation enthalpies.", "A label such as K1 counts that element's sites, in the structure's order.", "The formation energy is relative to bcc K, uranium's fitted energy, diamond Si and O₂'s fitted energy.", "Our list of phases has no other structure of this formula, so none was compared.", "The moments on uranium are the spins alone, without the orbital moment, which opposes the spin and is usually as large or larger. The real moments on uranium, and their order, may be quite different, or they may vanish.", "Uranium has no stable isotope, so this crystal is radioactive.", "Its gap is called direct or indirect in the zone of the magnetic cell, which is twice as large as the crystal's primitive cell and folds its bands.", "The formation energy isn't corrected for spin–orbit coupling.", "In our tests on UO₂, CeO₂ and CeF₃, the gap in r²SCAN+U was about 1 to 3 eV too narrow (against the measured gaps in Chen and Kaltsoyannis, J. Phys. Chem. C 126, 11426, 2022; Lukens et al., Chemical Science, 2023; and Itoh et al., Journal of Luminescence, 2009).", "With spin–orbit coupling a gap in r²SCAN+U is usually too narrow, so it needn't be nearer the real one than the gap without.", "r²SCAN+U can choose the wrong magnetic order, or give one to a crystal that really has none."], "caution": "Some of these results are doubtful; see the notes after them.", "structure": {"cell": {"a": 11.471, "b": 7.547, "c": 11.619, "beta": 107.92}, "sites": [["K", "4i", 0.2856, 0, 0.4742], ["K", "4i", 0.3385, 0, 0.0539], ["U", "2a", 0, 0, 0], ["U", "4i", 0.0604, 0, 0.6877], ["Si", "8j", 0.154, 0.2962, 0.2359], ["O", "2c", 0, 0, 0.5], ["O", "4i", 0.1136, 0, 0.8697], ["O", "4i", 0.3996, 0, 0.7895], ["O", "8j", 0.0818, 0.1996, 0.3187], ["O", "8j", 0.1302, 0.2062, 0.1042], ["O", "8j", 0.202, 0.1997, 0.6849]], "relaxed_in": "r²SCAN+U (U = 1 eV on uranium)", "before_relaxation": {"source": "a guess, made by putting other elements into another crystal's structure, and relaxing or resizing it with learned potentials", "space_group": "C2/m", "cell": {"a": 11.451, "b": 7.48, "c": 11.726, "beta": 108.2}, "sites": [["K", "4i", 0.2935, 0, 0.4751], ["K", "4i", 0.3382, 0, 0.0611], ["U", "2a", 0, 0, 0], ["U", "4i", 0.0524, 0, 0.6873], ["Si", "8j", 0.1605, 0.2938, 0.2346], ["O", "2c", 0, 0, 0.5], ["O", "4i", 0.1009, 0, 0.8773], ["O", "4i", 0.391, 0, 0.7881], ["O", "8j", 0.0917, 0.1985, 0.3204], ["O", "8j", 0.1304, 0.2028, 0.1026], ["O", "8j", 0.1928, 0.2042, 0.6944]]}}, "values": {"formation_energy_eV_per_atom": -3.11, "energy_above_hull_meV_per_atom": 11, "band_gap_eV": 1.51, "gap_is_direct": true, "least_direct_gap_eV": 1.51, "density_g_per_cm3": 4.35, "volume_Å3_per_atom": 17.09, "magnetic_order": "antiferromagnetic", "kind_of_order_is_decided_in_this_method": true, "net_moment_μB_per_formula_unit": 0.0, "band_gap_with_spin_orbit_eV": 1.14, "dimensions_of_bonding": 3, "is_polar": false, "nearest_neighbours_Å": {"Si–O": 1.62, "U–O": 2.01, "K–O": 2.8}, "neighbours": {"K1": "9 O at 2.90 to 3.38 Å [1 more O at 3.49 Å]", "K2": "7 O at 2.80 to 3.36 Å [6 more O at 3.88 to 3.93 Å]", "U1": "6 O (4 at 2.24 and 2 at 2.28 Å) [UO₆ octahedron, angles 86 to 94°]", "U2": "6 O at 2.01 to 2.22 Å [UO₆ octahedron, uneven bonds, angles 85 to 94°]", "Si": "4 O (2 at 1.62, 1 at 1.63 and 1 at 1.65 Å) [SiO₄ tetrahedron, angles 106 to 114°]", "O1": "2 U at 2.08 Å (180° apart) and 2 K at 3.38 Å", "O2": "2 U at 2.01 and 2.28 Å (130° apart) and 1 K at 2.80 Å", "O3": "2 Si at 1.65 Å (138° apart) and 2 K at 3.00 and 3.36 Å", "O4": "1 Si at 1.62 Å, 1 U at 2.20 Å and 2 K at 2.90 and 3.32 Å", "O5 and O6": "1 Si at 1.62 to 1.63 Å, 1 U at 2.22 to 2.24 Å and 2 K at 2.96 to 3.26 Å"}, "shortest_distances_of_other_pairs_Å": {"Si–Si": 3.08, "U–Si": 3.48, "K–Si": 3.52, "K–U": 3.74, "U–U": 3.9, "K–K": 3.95}, "lowest_mixture_of_other_formulas": [{"formula": "K3U3Si2O13", "space_group": "P-62c", "share_of_atoms": 0.5, "formation_energy_eV_per_atom": -3.181, "structure_is_from": "the Materials Project"}, {"formula": "K2Si2O5", "space_group": "P2_1/c", "share_of_atoms": 0.268, "formation_energy_eV_per_atom": -2.821, "structure_is_by_analogy": true}, {"formula": "K2USi6O15", "space_group": "C2/c", "share_of_atoms": 0.143, "formation_energy_eV_per_atom": -3.108, "structure_is_by_analogy": true}, {"formula": "UO2", "space_group": "Cmce", "share_of_atoms": 0.089, "formation_energy_eV_per_atom": -3.696, "structure_is_from": "our own calculations"}], "energy_above_that_mixture_meV_per_atom": 11}, "notes_on_the_results": {"notes": ["DFT reaches this structure both by itself and after a learned potential has taken the relaxation's first steps. No distortion of lower symmetry was looked for, except any that an order of spins or orbitals brings, so the crystal may be unstable against one.", "Through its 6 O, each U shares corners with 2 U (U–O–U 130 to 180°) and 4 Si. Through its 4 O, Si shares corners with 3 U and 1 Si (Si–O–Si 138°). That count leaves out K.", "The K₂Si₂O₅ in the mixture lies 4 meV per atom below a measured form, which is in space group Cc (COD 2003026).", "Occupations of the f shells' natural orbitals, out of 1 for each spin, with U = 1 eV on uranium: U1, majority 0.99, 0.97, 0.13 × 2, 0.07, 0.04 × 2 and minority 0.10, 0.09 × 2, 0.04, 0.03 × 2, 0.00; U2, majority 1.00, 0.32, 0.19, 0.17, 0.09, 0.08, 0.05 and minority 0.22, 0.15, 0.14, 0.08 × 2, 0.05, 0.00. These 5f orbitals are found without spin–orbit coupling, which would mix them, so the real states are combinations of them.", "The electrons with a U may settle in several states, and this is the lowest that a search found in this cell.", "Its band edges weren't searched for again with spin–orbit coupling, so its gap with that may be too wide."]}, "run_times": {"relaxation_and_ground_state": ["The learned potential PET-OMat, first guess at the structure, which DFT may not use (28 atoms): 20 s on 4 vCPUs (AMD EPYC).", "r²SCAN+U single point, 19 runs (spin-polarised): from 19 s (56 atoms, 6 k-points, light settings) to 6.7 min (28 atoms, 96 k-points) on 16 vCPUs, summing to 34 min.", "r²SCAN+U single point, 7 runs (28 atoms, light settings): from 55 s (16 k-points) to 3.6 min (16 k-points, spin-polarised) on 4 vCPUs (Intel Xeon), summing to 18 min.", "r²SCAN+U search for the lowest filling of the orbitals, 2 runs (28 atoms, 9 k-points, spin-polarised, light settings): 6.9 to 12 min each on 4 vCPUs.", "r²SCAN+U search for the lowest filling of the orbitals (56 atoms, 6 k-points, spin-polarised, light settings): 2.0 min on 16 vCPUs (Intel Xeon).", "r²SCAN+U relaxation, 2 runs (28 atoms, spin-polarised): 13 min (36 k-points, 11 steps) and 17 min (96 k-points, 15 steps) on 16 vCPUs (Intel Xeon).", "r²SCAN+U single point with band energies, 3 runs (56 atoms, spin-polarised): from 46 s (9 k-points, bands at 10 k-points) to 5.5 min (49 k-points, bands at 51 k-points) on 16 vCPUs, summing to 9.1 min.", "r²SCAN+U+SOC single point with band energies (56 atoms, 9 k-points, bands at 10 k-points): 11 min on 32 vCPUs (Intel Xeon).", "Together these used 28 vCPU-hours."]}}